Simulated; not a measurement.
{"formula": "BaZn2Si2O7", "space_group": "Cmcm", "property": "refractive index and optical absorption", "method": {"name": "r²SCAN by independent particles, moved to HSE06's gap, without excitons, local fields, phonons or spin–orbit coupling", "program": "dft", "known_error": "In our tests on 54 crystals with direct gaps over 1.2 eV, it missed the refractive index measured below the gap by 3% on average, while Abbe numbers were about a quarter too high, and absorption near the edge was often only half the measured."}, "notes": ["The remaining notes are on the crystal's structure and ground state.", "The gap in r²SCAN is typically 20 to 30% too narrow, by our tests."], "structure": {"cell": {"a": 12.96, "b": 7.838, "c": 6.625}, "sites": [["Ba", "4c", 0, 0.2335, 0.25], ["Zn", "8e", 0.2747, 0, 0], ["Si", "8g", 0.1187, 0.7962, 0.25], ["O", "4c", 0, 0.8811, 0.25], ["O", "8g", 0.1929, 0.9663, 0.25], ["O", "16h", 0.1317, 0.3104, 0.5445]], "relaxed_in": "r²SCAN", "starting_structure": "a calculated one from the Materials Project"}, "values": {"refractive_index_at_long_wavelengths": 1.66, "electronic_permittivity": 2.76, "refractive_index_at_589_nm": 1.68, "refractive_index_at_589_nm_by_polarisation": {"along a": 1.67, "along b": 1.66, "along c": 1.7}, "birefringence_at_long_wavelengths": 0.034, "birefringence_at_589_nm": 0.036, "abbe_number": 60, "onset_of_direct_absorption_at_1_per_μm_eV": 5.98, "onset_above_band_gap_eV": 0.71, "onset_of_direct_absorption_at_10_per_μm_eV": 6.77, "direct_absorption_at_589_nm_per_μm": 0, "efficiency_of_an_ideal_solar_cell_0.5_μm_thick_by_direct_absorption_percent": 0.0}, "ground_state": {"method": "r²SCAN", "program": "dft", "energy_above_hull_meV_per_atom": 0, "magnetic_order": "none"}, "notes_on_the_results": {"notes": ["Every transition is moved up by 1.27 eV, which makes the least direct gap 5.43 eV, as in HSE06. The band gap in HSE06 is 5.27 eV, and without phonons nothing is absorbed between the two.", "The transition across r²SCAN's least direct gap, at Γ, is forbidden or nearly so: its Kane energy 2|p|²/m is under 0.01 eV. The first transition at that point whose mean Kane energy is 1 eV or more lies 0.57 eV higher.", "Direct absorption that is under 1 per μm, but can still matter in a thick piece, begins at the least direct gap of 5.43 eV.", "Some polarisation reaches 1 per μm at 5.77 eV, and at 6.02 eV all of them do, a spread of 0.24 eV. By axis, it is first reached at 5.98 eV along a, 6.02 eV along b and 5.77 eV along c.", "Up to 12 eV, the mean ε₂, smoothed, has a peak of 2.1 at 9.1 eV.", "The onsets share the error of HSE06's gap. In our tests on crystals other than halides to which it gave 4 to 6 eV, HSE06 missed 14 measured band gaps by 0.4 eV on average, nearly always too narrow, and 28 edges of absorption by as much, either way.", "The remaining notes are on the crystal's structure and ground state.", "The crystal's relaxation began in space group Cmc2_1 with 24 atoms in the primitive cell, and ended within 0.03 Å of the higher symmetry of space group Cmcm."]}, "run_times": {"this_property": ["HSE06 single point with band energies (24 atoms, 3×3×3 k-mesh, bands at 1 k-point): 51 s on 16 vCPUs (AMD EPYC).", "r²SCAN single point with independent-particle optics, 2 runs (24 atoms, 75 k-points): 35 s (1 k-point for the optics, 52 empty bands) and 7.6 min (82 empty bands) on 4 vCPUs (AMD EPYC).", "Together these used 46 vCPU-minutes."]}}